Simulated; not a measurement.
{"formula": "Nb2OF8", "space_group": "P2/c", "property": "doping limits", "method": {"name": "r²SCAN+rVV10 supercells of the charged native defects, at one k-point, corrected for their size, and set against HSE06's band edges", "program": "VASP 6.6.1, with our DFT code for the band edges and the permittivity, and pydefect 0.10.1 for the correction", "known_error": "Where two crystals' limits differed by 0.75 eV or more, the one with the lower value had reached the higher measured carrier density in 26 of 26 p-type pairs, mostly against three oxides, and 36 of 47 n-type ones, and in wide gaps the limits can be too hopeful by 0.7 eV or more."}, "notes": ["The limits are from vacancies of Nb, O and F; interstitial Nb, O and F; the antisites F on O, F on Nb, O on Nb, Nb on F, Nb on O and O on F. Of the sites of F, only three were calculated. Net charges are in brackets, with any spin. With its electrons paired, each is taken at its usual charges, or, if it has none, at growing charges of both signs, up to one that is too great for it, and beyond 4 only as far as its ions' full charges lead. Unpaired electrons are tried where one of those states has a level for them. A listed state needn't be the defect's stable one anywhere in the gap, and at a high charge may include carriers that the host traps beside it. The supercell has 88 atoms, and its images lie 9.9 Å apart. There, at one mean-value k-point, away from Γ, VASP relaxed 104 defect structures with PBEsol, and then, with r²SCAN+rVV10, each defect's best at each charge that it held. A relaxation stops, often at its first step in the second functional, once it is predicted to gain under 4 meV more in the first or 8 meV in the second, and that gain is counted. One that runs out of steps may have up to 50 meV left. The size correction (after Kumagai and Oba) uses a static permittivity of 5.1 to 8.0 by axis.", "A limit is the Fermi level at which the first of these native defects costs nothing, and says nothing of whether a dopant dissolves or is shallow. The growth may be as rich in F as the element is at 0 K, and isn't limited by the hot gas.", "The remaining notes are on the crystal's structure and ground state.", "In a wide-gap oxide of Ti, V, Nb, Ta, Mo or W, the gap in r²SCAN+rVV10 is typically 0 to 15% below the measured edge of absorption, by our tests."], "caution": "The crystal's structure or ground state is in some doubt; see the notes after the results.", "structure": {"cell": {"a": 8.514, "b": 4.965, "c": 15.336, "beta": 105.94}, "sites": [["Nb", "4g", 0.036, 0.0937, 0.1538], ["Nb", "4g", 0.422, 0.2376, 0.6197], ["O", "4g", 0.2048, 0.06, 0.6277], ["F", "2e", 0, 0.8149, 0.25], ["F", "2f", 0.5, 0.9249, 0.25], ["F", "4g", 0.0197, 0.4261, 0.0987], ["F", "4g", 0.1374, 0.069, 0.9286], ["F", "4g", 0.1485, 0.2335, 0.2775], ["F", "4g", 0.3273, 0.3804, 0.5074], ["F", "4g", 0.3518, 0.5175, 0.682], ["F", "4g", 0.3656, 0.3508, 0.8595], ["F", "4g", 0.4642, 0.105, 0.081]], "relaxed_in": "r²SCAN+rVV10", "starting_structure": "a calculated one from the Materials Project"}, "values": {"host_band_gap_eV": 6.38, "p_type_limit_above_valence_band_eV": null, "n_type_limit_below_conduction_band_eV": null, "growth_for_these_limits": "the best for each doping", "are_only_lower_bounds": true}, "ground_state": {"method": "r²SCAN+rVV10", "program": "our DFT code", "energy_above_hull_meV_per_atom": 42, "magnetic_order": "none"}, "notes_on_the_results": {"notes": ["Aligned by the mean electrostatic potential, HSE06's valence-band top lies 0.87 eV below r²SCAN+rVV10's, and its conduction-band bottom 0.43 eV above r²SCAN+rVV10's, whose gap is 5.08 eV with the supercell's settings. HSE06 can make a gap this wide too narrow, and both limits too hopeful. In our tests the limits were up to 0.7 eV too hopeful in main-group oxides and nitrides, and the gaps fell shortest in salts, while those of titanates and a tantalate were about right. The chemical potentials are bounded by the crystal's competing phases, calculated in our DFT code with r²SCAN+rVV10 at 0 K, and by O₂ at 1000 K and 1 bar, with free energies from CODATA and the NIST-JANAF tables. Any lower form of its own formula is ignored. These energies put the crystal 42 meV per atom above its competing phases of other formulas, so it is taken as level with them, which narrows the chemical potentials' range or fixes them.", "p-type limit: not settled, since a calculation gave no energy for the O vacancy (2+) and interstitial Nb (5+), which might pin first. The structures that did settle put it at 3.14 eV or more, counted from the valence-band top into the gap. With the Fermi level at that value, F on O (+) costs nothing. This is with chemical potentials, counted from the elements at 0 K, of −8.12 eV for Nb, −1.10 eV for O and −2.41 eV for F, in equilibrium with O₂ gas at 1000 K and 1 bar, solid NbF₅ from the Materials Project and solid NbOF₃ from our own calculations. The limit depends on how stable solid NbOF₃ really is, for which only a predicted structure was used.", "In that growth, with the Fermi level at the valence-band top, the formation energies, in the order in which the donors would pin it, are −3.14 eV for F on O (+), −2.66 eV for the F vacancy (+), −5.40 eV for Nb on O (4+, spin 1/2), −2.24 eV for Nb on O (3+), 1.48 eV for Nb on F (2+), 2.04 eV for Nb on O (2+, spin 1/2), 1.56 eV for interstitial F (+), 6.11 eV for Nb on F (+, spin 1/2) and 7.94 eV for Nb on O (+). For a lower form of Nb on F (2+), Nb on F (4+) and Nb on F (3+) there is only a rough estimate from PBEsol, by which each would pin the Fermi level later. F on O (+) has 1 Nb at 1.89 Å, where O had 2 Nb at 1.77 to 2.08 Å (of which 1 Nb is now 2.43 Å away).", "n-type limit: not settled, since a calculation gave no energy for the F vacancy (−), the Nb vacancy (5−) and interstitial O (2−), which might pin first. The structures that did settle put it at 0.52 eV or more, counted from the conduction-band bottom into the gap. With the Fermi level at that value, interstitial F (−) costs nothing. This is with chemical potentials, counted from the elements at 0 K, of −1.14 eV for Nb, −3.89 eV for O and −3.80 eV for F, in equilibrium with solid NbF₅ from the Materials Project, solid NbOF₃ from our own calculations and solid Nb₂F₅ from the Materials Project.", "In that growth, with the Fermi level at the conduction-band bottom, the formation energies, in the order in which the acceptors would pin it, are −0.52 eV for interstitial F (−), 0.25 eV for O on F (−), 2.28 eV for Nb on O (−, spin 1) and 14.00 eV for O on Nb (−). Interstitial F (−) has 1 Nb at 1.89 Å, and one F atom has moved 1.0 Å away from it.", "O on Nb (7−), Nb on F (2−), Nb on F (−), Nb on O (3−) and Nb on O (2−) are left out, since each doesn't hold that charge here, and gives electrons to the conduction band or to distant atoms. F on Nb (2+), F on Nb (4+), O on Nb (+), O on Nb (3+), Nb on F (6+), Nb on O (5+), Nb on O (7+), F on Nb (2−), F on Nb (4−), F on Nb (6−), O on Nb (3−), O on Nb (5−), O on Nb (2−) and O on Nb (6−) are left out, since each gave no energy, so a limit may in truth lie deeper in the gap. Whether a defect holds a charge was tested only in PBEsol or r²SCAN, so a state that is left out might be held with the Fermi level between r²SCAN's band edge and HSE06's. One of the runs for each of Nb on F (2+), Nb on F (4+), O on Nb (−), O on Nb (7−) and Nb on F (2−) gave no usable energy, so a cheaper form may have been missed.", "The remaining notes are on the crystal's structure and ground state.", "The crystal's relaxation moved far from the starting structure."]}, "run_times": {"this_property": ["Our DFT code, r²SCAN single point (44 atoms, 18 k-points): 27 s on 4 vCPUs (Intel Xeon 6975P-C).", "Our DFT code, r²SCAN single point (44 atoms, 64 k-points): 20 s on 16 vCPUs (AMD EPYC).", "Our DFT code, r²SCAN single point with band energies, 4 runs (44 atoms): from 12 s (18 k-points, bands at 11 k-points) to 29 s (18 k-points, bands at 60 k-points) on 16 vCPUs, summing to 83 s.", "Our DFT code, HSE06 single point with band energies (44 atoms, 8 k-points, bands at 2 k-points): 2.2 min on 16 vCPUs (AMD EPYC).", "Our DFT code, r²SCAN DFPT Γ-point phonons, permittivity and Born charges with their ground state (44 atoms, 18 k-points, further k-points of its own for the field's response): 3.5 min on 16 vCPUs (Intel Xeon).", "pydefect, finite-size charge corrections, 59 runs: 1 to 4 s each on 4 vCPUs, summing to 2.4 min.", "Its runs, timed or not, include those on the perfect crystal, and any on an element, but not those behind its hull of competing phases."]}}